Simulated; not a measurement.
{"formula": "Fr3BeH5", "space_group": "I4/mcm", "property": "electric field gradients and quadrupole couplings", "method": {"name": "r²SCAN", "program": "dft", "known_error": "In our tests on 74 crystals, 83 quadrupole couplings of various elements lay typically 10% from the measured ones, and within 25% four times in five, though small ones can be far off."}, "notes": ["The gradients are for atoms at rest. Vzz is the tensor's principal value of largest size. A coupling is the size of eQVzz/h, for the isotope's tabulated quadrupole moment Q (Stone, IAEA, INDC(NDS)-0833, 2021). A site's number counts its element's sites in the structure's order.", "We haven't compared a gradient at Fr1 and Fr2 with measurement, so the known error doesn't cover it.", "Our tests had no ²H.", "The values leave out spin–orbit coupling.", "The remaining notes are on the crystal's structure and ground state.", "Nearly all the compounds of Fr from which the hull is built are copies of like elements' compounds, so a missing competing phase is likelier than usual.", "The gap in r²SCAN is typically 20 to 30% too narrow, by our tests."], "structure": {"cell": {"a": 8.297, "c": 12.052}, "sites": [["Fr", "4a", 0, 0, 0.25], ["Fr", "8h", 0.1764, 0.6764, 0], ["Be", "4b", 0, 0.5, 0.25], ["H", "4c", 0, 0, 0], ["H", "16l", 0.1028, 0.6028, 0.3212]], "relaxed_in": "r²SCAN", "starting_structure": "a guess, made by putting other elements into another crystal's structure, with its cell estimated from like compounds, by learned potentials and a fit to DFT's volumes"}, "values": {"sites": {"Fr1": {"Vzz_1e21_V_per_m2": -12.2, "asymmetry": 0.0}, "Fr2": {"Vzz_1e21_V_per_m2": -8.95, "asymmetry": 0.72}, "Be": {"Vzz_1e21_V_per_m2": -0.036, "asymmetry": 0.0, "Vzz_axis": "along c", "isotope": "9Be", "quadrupole_coupling_size_MHz": 0.046, "highest_NQR_line_MHz": 0.023}, "H1": {"Vzz_1e21_V_per_m2": 0.013, "asymmetry": 0.0, "isotope": "2H", "quadrupole_coupling_size_MHz": 0.0009, "highest_NQR_line_MHz": 0.0007}, "H2": {"Vzz_1e21_V_per_m2": 0.75, "asymmetry": 0.01, "isotope": "2H", "quadrupole_coupling_size_MHz": 0.052, "highest_NQR_line_MHz": 0.039}}}, "ground_state": {"method": "r²SCAN", "program": "dft", "energy_above_hull_meV_per_atom": 10, "magnetic_order": "none"}, "run_times": {"this_property": ["r²SCAN single point with electric field gradients (18 atoms, 5×5×5 k-mesh): 20 s on 4 vCPUs (Intel Xeon)."]}}